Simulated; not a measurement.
{"formula": "ZnBeS2", "space_group": "Pna2_1", "property": "spontaneous polarisation and its reversal", "method": {"name": "r²SCAN, by the Berry phase along a path from a relaxed non-polar structure, at 0 K", "program": "The DFT code, with our own scripts for that structure, the path, the branch and the barrier", "known_error": "In our tests on 22 ferroelectric phases, the polarisation at 0 K was typically 28% from the one measured at finite temperature and usually too high, by half or more in all five with barriers under 5 meV per atom. At worst it was 6.6 times the measured one in SrBi₂Ta₂O₉ and 3.5 times in Sn₂P₂S₆, or 1.9 and 2.3 times other published values, which we took up only after seeing those misses. No measurement tests the barrier or the field."}, "notes": ["The polarisation is the change from the reference, a non-polar structure halfway to the reversed crystal, on the one branch that the Berry phase follows over 7 points of a path from there to the crystal, which are interpolated and not relaxed. It is the charge that this route carries, and one that moves other atoms, or turns whole molecules, can give another size or the opposite sign.", "The reference was relaxed with its symmetry held, and is given with its own axes, origin and order of sites.", "The shifts of the crystal's sites run from the reference to the crystal, and are measured from the mean of the S atoms.", "The reference is the top of the path. Another route could be easier.", "The ideal field comes from the path's steepest slope of the energy against the polarisation, with the whole crystal turning over at once. Real crystals switch at far lower fields, by moving the walls between domains, if they don't break down first.", "Of six far references that were found, DFT was given only the two that a learned potential, PET-OMat, chose after relaxing each itself. No value here is the potential's.", "The remaining notes are on the crystal's structure and ground state.", "The gap in r²SCAN is typically 20 to 30% too narrow, by our tests."], "caution": "Some of these results are doubtful; see the notes after them.", "structure": {"cell": {"a": 6.238, "b": 7.251, "c": 5.95}, "sites": [["Zn", "4a", 0.0877, 0.1239, 0], ["Be", "4a", 0.077, 0.6255, 0.0015], ["S", "4a", 0.0669, 0.6096, 0.6447], ["S", "4a", 0.0988, 0.1404, 0.6093]], "relaxed_in": "r²SCAN", "starting_structure": "a calculated one from the Alexandria database"}, "values": {"spontaneous_polarisation_μC_per_cm2": 70.8, "switching_barrier_upper_bound_meV_per_atom": 202, "polar_well_depth_upper_bound_meV_per_atom": 202, "ideal_switching_field_upper_bound_MV_per_cm": 41.1, "its_components_along_the_axes_μC_per_cm2": {"c": -70.8}, "quanta_between_branches_μC_per_cm2": {"c": 35.4}, "shifts_along_the_polarisation_Å": {"Zn": 0.76, "Be": 0.75, "S1": -0.11, "S2": 0.11}, "reference_band_gap_eV": 3.75, "reference_energy_above_the_crystal_meV_per_atom": 202, "reference_structure": {"space_group": "Pnma", "cell": {"a": 6.349, "b": 6.526, "c": 7.379}, "sites": [["Zn", "4c", 0.0845, 0.25, 0.1184], ["Be", "4c", 0.0804, 0.25, 0.6311], ["S", "4c", 0.4005, 0.25, 0.6418], ["S", "4c", 0.4343, 0.25, 0.1087]]}}, "ground_state": {"method": "r²SCAN", "program": "dft", "energy_above_hull_meV_per_atom": 14, "magnetic_order": "none"}, "notes_on_the_results": {"notes": ["The path has a gap at every point that was calculated.", "The search went on to far references, which take a large shear, or a shift of over 1.2 Å for some atom or 0.56 Å as a root mean square. Their paths' values are printed only for comparison, since a real crystal may well not switch by so long a route.", "A far one, in space group P2/c, lies 363 meV per atom above the crystal. Its unrelaxed path's barrier is 363 meV per atom, and it carries 0.1 μC/cm².", "A far one, in space group C222_1, lies 251 meV per atom above the crystal. Its unrelaxed path's barrier is 406 meV per atom, and it carries 35.5 μC/cm²."]}, "run_times": {"this_property": ["r²SCAN relaxation, 4 runs (16 atoms): from 15 s (36 k-points, 5 steps) to 48 s (32 k-points, 13 steps) on 4 vCPUs (AMD EPYC), summing to 1.7 min.", "r²SCAN relaxation, 2 runs (16 atoms): 8 s (128 k-points, 2 steps) and 11 s (36 k-points, 13 steps) on 16 vCPUs (AMD EPYC).", "r²SCAN single point with band energies, 3 runs (16 atoms): from 7 s (36 k-points, bands at 97 k-points) to 11 s (32 k-points, bands at 56 k-points) on 16 vCPUs (AMD EPYC), summing to 26 s.", "r²SCAN single point with band energies, 7 runs (16 atoms): from 9 s (36 k-points, bands at 14 k-points) to 18 s (36 k-points, bands at 27 k-points) on 4 vCPUs (AMD EPYC), summing to 89 s.", "r²SCAN single point with Berry-phase polarisation, 18 runs (16 atoms): from 23 s (80 k-points) to 66 s (180 k-points) on 4 vCPUs (AMD EPYC), summing to 13 min.", "r²SCAN single point with Berry-phase polarisation, 10 runs (16 atoms, 180 k-points): 33 to 44 s each on 16 vCPUs (AMD EPYC), summing to 6.4 min.", "The learned potential PET-OMat, screening of polarisation-switching paths (16 atoms, 6 paths): 41 s on 4 vCPUs (AMD EPYC).", "r²SCAN single point (16 atoms, 150 k-points): 9 s on 16 vCPUs (AMD EPYC).", "r²SCAN single point (16 atoms, 128 k-points): 20 s on 4 vCPUs (AMD EPYC).", "Together these used 3.1 vCPU-hours."]}}